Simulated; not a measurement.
{"formula": "TaNbAuZn", "space_group": "Cmm2", "property": "relaxed structure and formation energy", "method": {"name": "r²SCAN", "program": "our DFT code", "known_error": "On alloys and other crystals with few anions or none in our tests, it missed measured formation enthalpies by 0.05 eV per atom and volumes by 1.5% on average. Its competing phases and elements may have used any of our builds. Put on one zero, their energies agreed within 0.13 meV per atom in nine of ten, but about one magnetic run in fifty ended in another state."}, "notes": ["A learned potential took the relaxation's first steps, and DFT finished it. No distortion of lower symmetry was looked for, except any that an order of spins or orbitals brings, so the crystal may be unstable against one.", "The values with spin–orbit coupling rest on a further run, with no atom moved. All the others leave it out. In our tests on six compounds, our DFT code and VASP differed by 0.01 eV per atom on average in the coupling's effect on the formation energy.", "The hull is built from a list of measured and predicted phases of these elements, in the same method. Most of those were relaxed by a learned potential and then loosely by DFT, which in a few left the potential's cell as it was.", "In our tests the cohesive energies of 22 transition metals missed by 0.4 eV per atom on average, and a compound carries its elements' errors in proportion.", "The states at the Fermi level are averaged over about 0.1 eV.", "Our list of phases has no other structure of this formula, so none was compared."], "structure": {"cell": {"a": 3.637, "b": 4.283, "c": 8.622}, "sites": [["Ta", "2a", 0, 0, 0], ["Nb", "2b", 0, 0.5, 0.2658], ["Au", "2a", 0, 0, 0.5244], ["Zn", "2b", 0, 0.5, 0.7584]], "relaxed_in": "r²SCAN", "before_relaxation": {"source": "a calculated one from the Alexandria database", "space_group": "Cmm2", "cell": {"a": 3.591, "b": 4.363, "c": 8.808}, "sites": [["Ta", "2a", 0, 0, 0], ["Nb", "2b", 0, 0.5, 0.2591], ["Au", "2a", 0, 0, 0.5183], ["Zn", "2b", 0, 0.5, 0.7572]]}}, "values": {"formation_energy_eV_per_atom": -0.114, "energy_above_hull_meV_per_atom": 85, "cohesive_energy_eV_per_atom": 4.94, "band_gap_eV": 0.0, "states_at_fermi_level_per_eV_per_atom": 0.51, "unenhanced_sommerfeld_coefficient_mJ_per_K2_per_mol_of_atoms": 1.21, "density_g_per_cm3": 13.26, "volume_Å3_per_atom": 16.79, "magnetic_order": "none", "formation_energy_with_spin_orbit_eV_per_atom": -0.125, "band_gap_with_spin_orbit_eV": 0.0, "states_at_fermi_level_with_spin_orbit_per_eV_per_atom": 0.51, "dimensions_of_bonding": 3, "is_polar": true, "nearest_neighbours_Å": {"Au–Zn": 2.72, "Ta–Zn": 2.77, "Nb–Nb": 2.81}, "neighbours": {"Ta": "4 Zn (2 at 2.77 and 2 at 2.99 Å), 4 Ta at 2.81 Å and 4 Nb (2 at 2.93 and 2 at 3.14 Å) [cuboctahedron]", "Nb": "4 Nb at 2.81 Å, 4 Au (2 at 2.88 and 2 at 3.09 Å) and 4 Ta (2 at 2.93 and 2 at 3.14 Å) [cuboctahedron]", "Au": "4 Zn (2 at 2.72 and 2 at 2.94 Å), 4 Au at 2.81 Å and 4 Nb (2 at 2.88 and 2 at 3.09 Å) [cuboctahedron]", "Zn": "4 Au (2 at 2.72 and 2 at 2.94 Å), 4 Ta (2 at 2.77 and 2 at 2.99 Å) and 4 Zn at 2.81 Å [cuboctahedron]"}, "lowest_mixture_of_other_formulas": [{"formula": "Ta2NbAu2", "space_group": "I4/mmm", "share_of_atoms": 0.625, "formation_energy_eV_per_atom": -0.18, "structure_is_from": "OQMD"}, {"formula": "NbZn2", "space_group": "P6_3/mmc", "share_of_atoms": 0.375, "formation_energy_eV_per_atom": -0.232, "structure_is_from": "the Materials Project"}], "energy_above_that_mixture_meV_per_atom": 85}, "notes_on_the_results": {"notes": ["The formation energy is relative to bcc Ta, bcc Nb, fcc Au and hcp Zn.", "No lower state came from starting with parallel or opposed spins."]}, "run_times": {"relaxation_and_ground_state": ["The learned potential PET-MAD, first guess at the structure, which DFT may not use (4 atoms): 15 s on 4 vCPUs (AMD EPYC).", "Our DFT code, r²SCAN single point, 11 runs: from 10 s (4 atoms, 576 k-points, light settings) to 63 s (8 atoms, 288 k-points, spin-polarised, light settings) on 4 vCPUs, summing to 5.5 min.", "Our DFT code, r²SCAN relaxation (4 atoms, 588 k-points, 7 steps): 30 s on 4 vCPUs (AMD EPYC).", "Our DFT code, r²SCAN relaxation (4 atoms, 3,240 k-points, 6 steps): 28 s on 16 vCPUs (AMD EPYC).", "Our DFT code, r²SCAN single point with band energies (4 atoms, 726 k-points, bands at 559 k-points): 30 s on 4 vCPUs (AMD EPYC).", "Our DFT code, r²SCAN single point with density of states (4 atoms, 2,000 k-points): 41 s on 4 vCPUs (Intel Xeon).", "Our DFT code, r²SCAN+SOC single point with density of states (4 atoms, 2,000 k-points): 19 s on 16 vCPUs (AMD EPYC).", "Together these used 42 vCPU-minutes."]}}